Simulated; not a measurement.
{"step": "SiHCH3* → CH3* + SiH*", "face": "W(110)", "about": "Part of a network of reactions for the thermal atomic layer deposition of W on itself. The slab was cut from the crystal at rev-vdW-DF2's lattice (a = 3.172 Å), and is 6.7 Å thick, with its lowest 50% of atoms held. In rev-vdW-DF2's tests of this slab with Cl, CO and an adatom, a finer k-mesh than the energies' moved an energy of adsorption by up to 0.04 eV (2.1%), a wider cell (where the site was the same) by 0.010 eV (0.5%), and more held layers by 0.02 eV (0.8%), where the percentages are of those energies' mean size.", "method": "Plane-wave PAW DFT in our DFT code. rev-vdW-DF2 made the structures and vibrations, from starts that learned potentials proposed, and r²SCAN+rVV10, optB88-vdW and RPBE are single points on those structures. optB88-vdW is close kin to rev-vdW-DF2, so their agreement shows little, and RPBE has no dispersion, so it binds large fragments too weakly. A star marks what is adsorbed. Each fragment is alone in its cell on a clean face, where a film that grows is crowded and rough. Energies are electronic, with no zero-point energy unless they say so. The slab is W64, with its lowest 32 atoms held, in a cell of 1.14 nm² by 25 Å, with a dipole correction. Its k-mesh is 3×3 for structures and 3×3 for energies, which are extrapolated from a Gaussian smearing of 0.2 eV. Each energy had a search for lower electronic states. rev-vdW-DF2's also tested for a magnet, and the other methods have spin only where it found one. Wavenumbers are with the slab held still, so by the reduced mass the stretch of a bond to one of its atoms is too low, by up to about half where that atom is much the lighter. Reactants and products are each at their lowest found, and apart, from runs that aren't among those timed here. Atoms count as bonded within 1.22 times the sum of their covalent radii plus 0.1 Å, and hollows of different stacking aren't told apart.", "search": "The learned potential PET-MAD began 18 scans and 40 guesses with the bonds half made, and refined the lowest, which it also tried at 24 other places. Another learned potential climbed from 32 copies of the lowest tops. DFT tried 3 of the lowest paths, and a lower one may exist. Moves between sites and conformers are taken to be faster than the step. One calculator jumped between all these structures, which is the likely cause of any warning on its trajectory's energy.", "known_errors": ["Against 15 barriers of small molecules on Ru, Rh, Ir and NiAl, derived from measurements (three are those of functionals that match molecular beams, one of them RPBE), the mean absolute error was 0.41 eV (46% of the mean size) in rev-vdW-DF2, 0.50 (55%) in r²SCAN+rVV10, 0.35 (39%) in optB88-vdW and 0.16 (18%) in RPBE. On average rev-vdW-DF2 put the 7 from the gas 0.56 eV (77%) too low, the 5 splittings on the surface 0.29 eV (31%) too low and the 3 recombinations 0.28 eV (22%) too high. In rev-vdW-DF2, 29 differences between them of over 0.2 eV (0.87 on average) were 58% off, and 86% had the right sign. So rev-vdW-DF2 missed our pass mark (0.2 eV and 25%, with differences under 50% off and 85% right in sign). RPBE met it. Trends between faces are barely tested. No measured case had a halogen, a precursor or a large ligand, or was on Mo or a silicide.", "A random 162 steps were searched again on PET-MAD alone, about three times as hard and from another seed. In rev-vdW-DF2 its top was over 0.1 eV lower (about 14% of a typical barrier) in 24, and that much higher in 11. Only 10 of the lower ones were converged saddles that lead to the products, and those were at most 0.5 eV lower.", "As a test of the program alone, VASP made r²SCAN+rVV10 single points on the same structures for 1099 steps of smaller fragments without spin. Its barriers differed from our DFT code's by a mean 0.004 eV (0.6% of their mean size), and by at most 0.03."], "outcome": "The top is a saddle that was converged on DFT's forces, with a negative curvature along its mode. DFT relaxations from its two sides gave the structures before and after it. Those could stop at 0.05 eV/Å, so either may be a shelf and no true minimum.", "top_above_the_reactants_eV": {"rev-vdW-DF2": 1.08, "r²SCAN+rVV10": 1.17, "optB88-vdW": 1.06, "RPBE": 1.24, "range": "0.18 eV, 16% of their mean size (0.11 eV without RPBE)"}, "reaction_energy_eV": {"rev-vdW-DF2": -0.08, "r²SCAN+rVV10": -0.18, "optB88-vdW": -0.02, "RPBE": 0.19, "range": "0.37 eV, 315% of their mean size (0.16 eV without RPBE)", "signs": "differ, but only by RPBE's"}, "rates": {"about": "By transition-state theory, at kT/h over the highest in free energy of the top and the two sides, with no tunnelling, diffusion or count of equivalent paths. Where two fragments meet, a constant is per site, and is to be multiplied by both coverages. The adsorbate's atoms vibrate harmonically on a rigid slab, with imaginary modes and those under 50 cm⁻¹ raised to that, which understates the entropy of what is loosely bound.", "°C": [200, 300, 400], "forward": {"rev-vdW-DF2_zero_point_change_to_the_top_eV": -0.03, "rev-vdW-DF2_prefactor_over_the_top_at_300_°C_per_s": "1.2e+12", "log10_rate_constant_per_s": {"rev-vdW-DF2": [0.9, 2.9, 4.3], "r²SCAN+rVV10": [-0.2, 2.0, 3.5], "optB88-vdW": [1.1, 3.0, 4.4], "RPBE": [-0.8, 1.4, 3.1], "range": [1.9, 1.6, 1.3], "range_without_RPBE": [1.3, 1.0, 0.9]}}, "backward": {"rev-vdW-DF2_zero_point_change_to_the_top_eV": 0.03, "rev-vdW-DF2_prefactor_over_the_top_at_300_°C_per_s": "1.8e+13", "log10_rate_constant_per_s": {"rev-vdW-DF2": [0.5, 2.7, 4.3], "r²SCAN+rVV10": [-1.5, 1.1, 2.9], "optB88-vdW": [1.4, 3.5, 5.0], "RPBE": [1.7, 3.8, 5.2], "range": [3.2, 2.7, 2.3], "range_without_RPBE": [2.9, 2.4, 2.1]}}}, "in_rev-vdW-DF2": {"apart": {"SiHCH3*": "Si to 4 W; H to 1 W", "CH3*": "C to 3 W", "SiH*": "Si to 4 W"}, "along_the_path": {"before": {"eV_against_the_top_on_the_structures_mesh": -0.17, "parting_C1–Si5_Å": 1.96, "bonded": "C to 1 W; Si to 4 W"}, "top": {"eV_against_the_top_on_the_structures_mesh": 0.0, "parting_C1–Si5_Å": 2.32, "bonded": "C to 1 W; Si to 4 W"}, "after": {"eV_against_the_top_on_the_structures_mesh": -0.9, "parting_C1–Si5_Å": 3.48, "bonded": "C to 2 W; H to 1 W; Si to 4 W"}}, "at_the_top": {"bonds_to_the_slab_Å": {"C1–W(s)": [2.37], "Si5–W(s)": [2.49, 2.49, 2.62, 3.02]}, "own_bonds_Å": {"C1–H2": 1.1, "C1–H3": 1.1, "C1–H4": 1.11, "C1–Si5": 2.32, "Si5–H6": 1.49}, "bader_charge_e": -0.4, "bader_charges_e": {"C1": -0.49, "H2": 0.02, "H3": 0.02, "H4": 0.02, "Si5": 0.63, "H6": -0.61}, "work_function_eV": {"clean": 5.02, "with_it": 4.8}, "d_band_centre_of_the_bonded_atoms_when_clean_eV": 0.0, "largest_move_of_a_slab_atom_Å": 0.2, "wavenumbers_cm-1": "309i 123 153 165 228 281 348 437 483 701 717 1143 1363 1378 2116 2870 2975 3037", "structure_Å": "C1 0.00 0.00 2.56; H2 0.36 0.85 3.15; H3 -0.69 -0.61 3.16; H4 0.89 -0.64 2.38; Si5 -1.80 1.27 1.83; H6 -2.07 1.47 3.28; W(s) -0.13 0.09 0.20; W(s) -1.01 2.77 -0.01; W(s) -3.79 2.68 0.05; W(s) -2.94 0.03 -0.01"}}, "run_times": ["a search for a fragment's poses with the learned potential PET-MAD (70 atoms): 109 s on 16 vCPUs (AMD EPYC).", "a search for a step's saddles with the learned potential PET-MAD (70 atoms): 1,215 s on 16 vCPUs (AMD EPYC).", "rev-vdW-DF2 search for a saddle and its ends in our DFT code, with the learned potential PET-MAD choosing the steps (70 atoms): 2,287 s on 16 vCPUs (Intel Xeon).", "rev-vdW-DF2 relaxation of a slab in our DFT code (64 atoms): 78 s on 16 vCPUs (Intel Xeon).", "rev-vdW-DF2 single point on a slab in our DFT code, with a search for lower electronic states, 3 runs (64 to 70 atoms): 122 to 322 s each on 16 vCPUs (AMD EPYC, Intel Xeon).", "r²SCAN+rVV10 single point on a slab in our DFT code, with a search for lower electronic states, 2 runs (64 to 70 atoms): 151 to 323 s each on 16 vCPUs (AMD EPYC, Intel Xeon).", "optB88-vdW single point on a slab in our DFT code, with a search for lower electronic states, 2 runs (64 to 70 atoms): 45 to 61 s each on 16 vCPUs (AMD EPYC).", "RPBE single point on a slab in our DFT code, with a search for lower electronic states, 2 runs (64 to 70 atoms): 29 to 107 s each on 16 vCPUs (AMD EPYC, Intel Xeon).", "searches for saddles and their ends with a learned potential, and not DFT (70 atoms): 12 s on one shared H100.", "rev-vdW-DF2 force constants of an adsorbate by finite differences in our DFT code (70 atoms): 1,563 s on 16 vCPUs (AMD EPYC)."]}